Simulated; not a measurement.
{"formula": "Sr3Cu2O5", "space_group": "Immm", "property": "magnetic ordering temperature, exchange couplings and magnons", "method": {"name": "r²SCAN linear response, with a classical Monte Carlo", "program": "The DFT code and UppASD 6.0.2"}, "notes": ["The spins are turned slightly, with all the electrons free to relax, and the energy is mapped on E = −Σ J e·e over pairs of unit vectors, so a positive J favours parallel spins.", "The Curie–Weiss temperature is much rougher than an ordering temperature, and can have the wrong sign where couplings compete.", "A coupling's neighbours are the number of such pairs that an atom of its first site has, on average.", "With the same couplings, quantum spins S would have mean-field and Curie–Weiss temperatures (S + 1)/S times as large as these classical ones.", "The remaining notes are on the crystal's structure and ground state.", "r²SCAN can choose the wrong magnetic order, or give one to a crystal that really has none."], "caution": "Some of these results are doubtful; see the notes after them.", "values": {"neel_temperature_K": null, "mean_field_temperature_K": 441, "curie_weiss_temperature_K": -310, "model_keeps_the_order": true, "magnon_bandwidth_meV": 391, "fastest_magnon_speed_km_per_s": 220, "mean_spins_with_what_they_induce_μB": {"Cu": 0.6}, "chief_couplings": [{"pair": "Cu–Cu", "distance_Å": 3.48, "neighbours": 2, "spins": "opposed", "J_meV": -0.7}, {"pair": "Cu–Cu", "distance_Å": 3.92, "neighbours": 2, "spins": "opposed", "J_meV": -39.2}, {"pair": "Cu–Cu", "distance_Å": 3.92, "neighbours": 1, "spins": "opposed", "J_meV": -9.2}, {"pair": "Cu–Cu", "distance_Å": 5.54, "neighbours": 2, "spins": "parallel", "J_meV": 8.5}, {"pair": "Cu–Cu", "distance_Å": 8.76, "neighbours": 2, "spins": "opposed", "J_meV": -4.8}, {"pair": "Cu–Cu", "distance_Å": 8.8, "neighbours": 4, "spins": "half opposed", "J_meV": -0.02}]}, "structure": {"cell": {"a": 3.483, "b": 3.918, "c": 20.451}, "sites": [["Sr", "2a", 0, 0, 0], ["Sr", "4i", 0, 0, 0.186], ["Cu", "4i", 0, 0, 0.4043], ["O", "2c", 0.5, 0.5, 0], ["O", "4i", 0, 0, 0.309], ["O", "4j", 0.5, 0, 0.0954]], "relaxed_in": "r²SCAN", "starting_structure": "a calculated one, made by putting other elements into a structure from the Materials Project or the Crystallography Open Database and relaxing it with the learned potential PET-OMat"}, "ground_state": {"method": "r²SCAN", "program": "dft", "energy_above_hull_meV_per_atom": 3, "magnetic_order": "antiferromagnetic"}, "notes_on_the_results": {"notes": ["In this calculation it is an insulator.", "All of one atom's couplings add up to: Cu +114 meV. In such a sum each counts as positive where it favours this order. The model fades them out between 7 and 14 Å, and each sum is of the faded ones, though the chief couplings are given whole. In the model, parallel spins lie 97 meV per spin above this order, with the structure held.", "In the model this order is stable against every small turn, so no spiral, canting or other order lies lower.", "In a classical Monte Carlo (UppASD) it orders at 107 K, against 441 K in mean field. Its couplings of over a twentieth of the strongest join the spins only into chains. The Monte Carlo's figure then rests on what little holds the order together, and on the shape of the sample that was simulated, so it isn't given as a value. Whether and where the real crystal orders would also depend on quantum fluctuations and on the anisotropy, which is left out.", "The magnons are from linear spin-wave theory without anisotropy. The long waves' speed in the slowest direction couldn't be settled.", "The response is on a k-mesh of 100 points, with a smearing of 0.05 eV.", "On Cu, r²SCAN's magnons are probably too high, as Sr₂CuO₂Cl₂'s are by nearly half.", "The remaining notes are on the crystal's structure and ground state.", "Without a U, the gap in r²SCAN of a compound with moments on an open d shell can be several times too narrow."]}, "run_times": {"this_property": ["r²SCAN single point (20 atoms, 60 k-points, spin-polarised, light settings): 9 s on 16 vCPUs (Intel Xeon).", "r²SCAN single point with exchange couplings (20 atoms, 100 k-points, spin-polarised): 16 min on 16 vCPUs (Intel Xeon).", "UppASD, classical Heisenberg Monte Carlo temperature scan with the model's ground state and spin waves (4 spins and 326 couplings per cell, supercells of some thousands of spins): 2.4 min on 2 vCPUs (AMD EPYC).", "Together these used 4.4 vCPU-hours."]}}